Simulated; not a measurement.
{"formula": "Co2FeV3(PO4)6", "space_group": "P1", "property": "relaxed structure and formation energy", "method": {"name": "r²SCAN+U (U = 2.3 eV on Co, 2.5 eV on Fe and 1 eV on V)", "program": "dft", "known_error": "On oxides and halides with a U in our tests, it missed measured formation enthalpies by 0.03 eV per atom and volumes by 1% on average. Its competing phases and elements may have used any of our builds. Put on one zero, their energies agreed within 0.13 meV per atom in nine of ten, but about one magnetic run in fifty ended in another state."}, "notes": ["A learned potential took the relaxation's first steps, and DFT finished it. No distortion of lower symmetry was looked for, except any that an order of spins or orbitals brings, so the crystal may be unstable against one.", "The hull is built from a list of measured and predicted phases of these elements, in the same method. Most of those were relaxed by a learned potential and then loosely by DFT, which in a few left the potential's cell as it was.", "The energies of the metals with a U, and of O₂, F₂ and Cl₂, each have a shift that is fitted to measured formation enthalpies.", "A label such as Co1 counts that element's sites, in the structure's order.", "The formation energy is relative to Co's fitted energy, Fe's fitted energy, V's fitted energy, black P (measured enthalpies usually start from red P or else from white P, which lies higher) and O₂'s fitted energy.", "In our tests on oxides, the gap in r²SCAN with a U missed measured ones by 0.5 eV on average, and was about as often too wide as too narrow.", "r²SCAN+U can choose the wrong magnetic order, or give one to a crystal that really has none.", "With a U, an order of the d orbitals can distort a crystal far more than it really does."], "caution": "Some of these results are doubtful; see the notes after them.", "structure": {"cell": {"a": 8.396, "b": 8.411, "c": 8.417, "alpha": 60.92, "beta": 60.94, "gamma": 60.93}, "sites": [["Co", "1a", 0, 0, 0], ["Co", "1a", 0.4997, 0.4998, 0.4987], ["Fe", "1a", 0.3571, 0.3569, 0.3563], ["V", "1a", 0.1433, 0.1432, 0.1442], ["V", "1a", 0.6393, 0.6426, 0.6404], ["V", "1a", 0.8562, 0.8559, 0.8563], ["P", "1a", 0.0424, 0.7502, 0.4576], ["P", "1a", 0.2492, 0.5439, 0.9569], ["P", "1a", 0.4563, 0.0434, 0.7502], ["P", "1a", 0.5436, 0.9565, 0.2485], ["P", "1a", 0.7508, 0.4569, 0.044], ["P", "1a", 0.9569, 0.2497, 0.5437], ["O", "1a", 0.0046, 0.1795, 0.3826], ["O", "1a", 0.0612, 0.9142, 0.2594], ["O", "1a", 0.0855, 0.7416, 0.937], ["O", "1a", 0.1133, 0.3138, 0.5089], ["O", "1a", 0.1803, 0.3825, 0.0033], ["O", "1a", 0.239, 0.591, 0.4488], ["O", "1a", 0.2575, 0.0619, 0.914], ["O", "1a", 0.3128, 0.5102, 0.113], ["O", "1a", 0.3823, 0.0037, 0.1776], ["O", "1a", 0.4088, 0.5546, 0.7593], ["O", "1a", 0.4481, 0.2387, 0.5906], ["O", "1a", 0.4919, 0.885, 0.688], ["O", "1a", 0.5072, 0.1139, 0.3116], ["O", "1a", 0.5529, 0.7601, 0.4066], ["O", "1a", 0.5918, 0.447, 0.2407], ["O", "1a", 0.6161, 0.9959, 0.8225], ["O", "1a", 0.6915, 0.4907, 0.8854], ["O", "1a", 0.7418, 0.9389, 0.0847], ["O", "1a", 0.7596, 0.4093, 0.5529], ["O", "1a", 0.8218, 0.6176, 0.9972], ["O", "1a", 0.8836, 0.6892, 0.4917], ["O", "1a", 0.915, 0.2582, 0.0654], ["O", "1a", 0.9384, 0.0856, 0.7411], ["O", "1a", 0.9946, 0.8224, 0.6173]], "relaxed_in": "r²SCAN+U (U = 2.3 eV on Co, 2.5 eV on Fe and 1 eV on V)", "before_relaxation": {"source": "a calculated one from the Alexandria database", "space_group": "R3", "cell": {"a": 8.615, "c": 20.726}, "sites": [["Co", "3a", 0, 0, 0], ["Co", "3a", 0, 0, 0.4998], ["Fe", "3a", 0, 0, 0.1417], ["V", "3a", 0, 0, 0.3562], ["V", "3a", 0, 0, 0.6429], ["V", "3a", 0, 0, 0.8575], ["P", "9b", 0.0404, 0.3737, 0.9154], ["P", "9b", 0.041, 0.6671, 0.416], ["O", "9b", 0.0017, 0.1945, 0.3105], ["O", "9b", 0.0015, 0.8081, 0.8108], ["O", "9b", 0.0175, 0.1827, 0.9221], ["O", "9b", 0.0193, 0.8362, 0.4228], ["O", "9b", 0.1366, 0.4698, 0.8542], ["O", "9b", 0.1485, 0.6788, 0.355], ["O", "9b", 0.1683, 0.4858, 0.2441], ["O", "9b", 0.1681, 0.6898, 0.7411]]}}, "values": {"formation_energy_eV_per_atom": -2.337, "energy_above_hull_meV_per_atom": 12, "band_gap_eV": 0.35, "gap_is_direct": false, "least_direct_gap_eV": 0.38, "density_g_per_cm3": 3.47, "volume_Å3_per_atom": 11.92, "magnetic_order": "ferrimagnetic", "kind_of_order_is_decided_in_this_method": false, "net_moment_μB_per_formula_unit": 5.0, "dimensions_of_bonding": 3, "is_polar": true, "nearest_neighbours_Å": {"P–O": 1.5, "V–O": 1.85, "Fe–O": 1.92, "Co–O": 2.12}, "neighbours": {"Co1": "6 O at 2.16 to 2.19 Å", "Co2": "6 O at 2.12 to 2.15 Å [CoO₆ octahedron, angles 75 to 105°]", "Fe": "6 O (3 at 1.92, 2 at 2.07 and 1 at 2.08 Å) [FeO₆ octahedron, angles 78 to 99°]", "V1 and V3": "6 O at 1.85 to 2.00 Å [VO₆ octahedron, angles 79 to 98°]", "V2": "6 O at 1.93 to 2.04 Å [VO₆ octahedron, angles 79 to 97°]", "P1, P2, P3, P4, P5 and P6": "4 O at 1.50 to 1.56 Å", "O1, O5, O9, O12, O16, O17, O20, O21 and O24": "1 P at 1.50 to 1.54 Å and 1 V at 1.85 to 1.96 Å (P–O–V 153 to 155°)", "O2, O3, O7, O10, O14, O18, O19, O22 and O23": "1 P at 1.53 to 1.56 Å, 1 V at 1.96 to 2.04 Å and 1 Co at 2.13 to 2.19 Å", "O4, O8 and O13": "1 P at 1.50 Å and 1 Fe at 1.92 Å (P–O–Fe 151 to 153°)", "O6, O11 and O15": "1 P at 1.53 to 1.54 Å, 1 Fe at 2.07 to 2.08 Å and 1 Co at 2.12 to 2.14 Å"}, "shortest_distances_of_other_pairs_Å": {"Co–V": 2.89, "Co–Fe": 2.92}, "lowest_mixture_of_other_formulas": [{"formula": "Co3Fe4(PO4)6", "space_group": "P-1", "share_of_atoms": 0.257, "formation_energy_eV_per_atom": -2.156, "structure_is_from": "the Materials Project"}, {"formula": "Co(VO)2(PO4)2", "space_group": "P2_1/c", "share_of_atoms": 0.243, "formation_energy_eV_per_atom": -2.382, "structure_is_from": "the Materials Project"}, {"formula": "VP2O7", "space_group": "P-1", "share_of_atoms": 0.232, "formation_energy_eV_per_atom": -2.462, "structure_is_from": "Alexandria"}, {"formula": "VPO4", "space_group": "Cmcm", "share_of_atoms": 0.167, "formation_energy_eV_per_atom": -2.574, "structure_is_from": "the Materials Project"}, {"formula": "Co2P2O7", "space_group": "P2_1/c", "share_of_atoms": 0.102, "formation_energy_eV_per_atom": -2.133, "structure_is_from": "the Materials Project"}], "energy_above_that_mixture_meV_per_atom": 12}, "notes_on_the_results": {"notes": ["The crystal's structure is within 0.1 Å of space group R3.", "The crystal's relaxation began in space group R3 with 36 atoms in the primitive cell, and didn't keep that symmetry.", "Through its 6 O, Co1 shares faces with 2 V, and corners with 6 P. Through its 6 O, Co2 shares faces with 1 Fe and 1 V, and corners with 6 P. Through its 6 O, Fe shares a face with 1 Co, and corners with 6 P. Through its 6 O, each V shares a face with 1 Co, and corners with 6 P. Through its 4 O, each P shares corners with 2 Co, 1 Fe and 3 V.", "No other structure of this formula was found to lie lower.", "The magnetic order is undecided, since the lowest states are too close to rank with confidence.", "The gap depends on the order: in r²SCAN+U and on the same k-points, another state, with opposed spins and no net moment, has a gap that is 0.07 eV wider.", "Occupations of the d shells' natural orbitals, out of 1 for each spin, with U = 2.3 eV on Co and 2.5 eV on Fe and 1 eV on V: Co2, majority 1.00 × 3, 0.99 × 2 and minority 1.00, 0.99, 0.09 × 2, 0.03; Co1, majority 1.00 × 3, 0.99 × 2 and minority 1.00, 0.99, 0.09 × 2, 0.02; Fe, majority 1.00, 0.99 × 4 and minority 0.21 × 2, 0.10 × 2, 0.08; V1, majority 0.98, 0.31, 0.30, 0.24, 0.23 and minority 0.27 × 2, 0.18, 0.17, 0.11. Other sites are left out.", "The electrons with a U may settle in several states, and this is the lowest that a search found in this cell. The orbitals with a U have less symmetry than the starting structure, and the atoms were free to follow.", "The band gap is indirect, from the zone-boundary point k = (0.5, 0.5, 0.5) to a point near k = (0.03, 0.41, 0.61). Both edges of the gap belong to the majority spin. The least direct gap within one spin lies at a point near k = (0.05, 0.43, 0.57). Here k is in the reciprocal axes of the conventional cell."]}, "run_times": {"relaxation_and_ground_state": ["The learned potential PET-OMat, first guess at the structure, which DFT may not use (36 atoms): 19 s on 4 vCPUs (Intel Xeon).", "r²SCAN+U single point, 3 runs (36 atoms, 3×3×3 k-mesh, spin-polarised): 53 s to 7.9 min each on 16 vCPUs (AMD EPYC), summing to 15 min.", "r²SCAN+U search for the lowest filling of the orbitals, 3 runs (36 atoms, spin-polarised, light settings): from 2.2 min (8 k-points) to 40 min (9 k-points) on 4 vCPUs, summing to 56 min.", "r²SCAN+U single point, 87 runs: from 16 s (36 atoms, 3×3×3 k-mesh, light settings) to 10 min (72 atoms, 90 k-points, spin-polarised) on 16 vCPUs (AMD EPYC), summing to 1.8 h.", "r²SCAN+U relaxation, 10 runs (spin-polarised): from 4.0 min (36 atoms, 48 k-points, 5 steps) to 16 min (36 atoms, 98 k-points, 20 steps) on 16 vCPUs (AMD EPYC), summing to 75 min.", "r²SCAN+U single point with band energies, 2 runs (36 atoms, 180 k-points, spin-polarised): 3.3 min (bands at 61 k-points) and 5.6 min (bands at 231 k-points) on 16 vCPUs (AMD EPYC).", "Together these used 58 vCPU-hours."]}}